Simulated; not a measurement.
{"formula": "Ni2Al3", "space_group": "P-3m1", "property": "electron–phonon coupling and superconductivity", "method": {"name": "Harmonic phonons and their coupling to the electrons by linear response in r²SCAN, without spin–orbit coupling, and then the isotropic Eliashberg equations, with an assumed μ* of 0.13, the conventional value (arXiv:cond-mat/9604124), which we take at the phonons' root mean square energy", "program": "dft", "known_error": "In our tests on 39 superconductors it gave 0.3 to 5.5 times the measured transition temperature, and typically 1.3 times, on 20 its λ was typically 1.5 times the value inferred from experiment, and a few metals that hardly superconduct, or don't, got transitions of up to 12 K."}, "notes": ["The mesh of phonons stands for a supercell 12 Å wide. The electrons' smearing of 0.4 eV, with which the phonons were calculated, can hide a weak charge-density wave. For the sums over the Fermi surface, the phonons and their coupling were interpolated onto a much denser mesh.", "A transition temperature of zero means that none was found down to 0.1 K."], "caution": "Some of these results are doubtful; see the notes after them.", "structure": {"cell": {"a": 4.007, "c": 4.861}, "sites": [["Ni", "2d", "1/3", "2/3", 0.1462], ["Al", "1a", 0, 0, 0], ["Al", "2d", "1/3", "2/3", 0.6484]], "relaxed_in": "r²SCAN", "starting_structure": "a calculated one from the Materials Project"}, "values": {"electron_phonon_coupling_lambda": 0.13, "lambda_by_the_element_that_moves": {"Ni": 0.06, "Al": 0.08}, "three_lowest_branches_share_of_lambda_percent": 24, "most_strongly_coupled_share_of_the_zone_that_gives_half_of_lambda_percent": 39, "superconducting_temperature_K": 0.0, "superconducting_temperature_at_other_mu_star_K": {"0.10": 0, "0.16": 0}, "superconducting_temperature_anisotropic_K": 0.0, "sommerfeld_coefficient_with_phonon_enhancement_mJ_per_K2_per_mol_of_formula_units": 3.2, "states_of_both_spins_at_fermi_level_per_eV_per_atom": 0.24, "plasma_energy_eV": 5.4, "root_mean_square_fermi_speed_1e6_m_per_s": 0.79, "coupling_weighted_logarithmic_mean_phonon_energy_meV": 28, "coupling_weighted_root_mean_square_phonon_energy_meV": 32, "lambda_times_mean_square_phonon_energy_meV2": 140, "phonon_energy_below_which_half_of_lambda_lies_meV": 28, "highest_phonon_energy_meV": 51}, "ground_state": {"method": "r²SCAN", "program": "dft", "energy_above_hull_meV_per_atom": 0, "magnetic_order": "none"}, "notes_on_the_results": {"notes": ["With an eighth of the points on the mesh for the Fermi surface, λ comes out 2% lower. The full mesh's density of states is within 3% of the converged one. The phonons' own mesh wasn't refined. At q = (0.5, 0, 0) and q = (0.5, 0, 0.5) in the reciprocal axes of the cell that is given, where a distortion would double the primitive cell, the phonons are merely interpolated, so an instability there could be missed."]}, "run_times": {"this_property": ["r²SCAN single point, 2 runs (5 atoms): 5 s (144 k-points) and 7 s (1,470 k-points) on 4 vCPUs (AMD EPYC).", "r²SCAN relaxation (5 atoms, 648 k-points, 2 steps): 8 s on 4 vCPUs (AMD EPYC).", "r²SCAN DFPT electron–phonon coupling with its ground state, Boltzmann resistivity and Eliashberg equations (5 atoms, 486 k-points, 18-point q-mesh, 9,216-point fine k- and q-mesh): 16 min on 16 vCPUs (AMD EPYC).", "Together these used 4.4 vCPU-hours."]}}